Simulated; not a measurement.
{"formula": "Al5O3N3", "space_group": "Pmm2", "property": "surface energy and band edges", "of": {"face": "(0 1 1)", "terminations": ["half a plane of Al, with ON at 0.31 Å beneath it as cut", "half a plane of Al, with N at 1.00 Å beneath it as cut"]}, "method": {"name": "r²SCAN on a slab", "program": "dft"}, "notes": ["The cut leaves half of one plane on each side, and a face that ends in a whole plane can have very different values.", "The cut breaks 9.6 Al–N (1.89 to 1.92 Å) and 3.2 Al–O (1.78 Å) bonds per nm², for the two new faces together.", "The slab's two sides differ, so its energy and stress are their means, and any pair of numbers is in the order of the terminations.", "The slab is bare and stoichiometric. A learned potential (PET-OMat) chose its cut.", "The remaining notes are on the crystal's structure and ground state.", "The gap in r²SCAN is typically 20 to 30% too narrow, by our tests."], "caution": "Some of these results are doubtful; see the notes after them.", "values": {"mean_surface_energy_J_per_m2": null, "ionisation_energy_eV": null, "electron_affinity_eV": null}, "structure": {"cell": {"a": 3.059, "b": 9.286, "c": 4.369}, "sites": [["Al", "1a", 0, 0, 0], ["Al", "2g", 0, 0.3354, 0.0098], ["Al", "2h", 0.5, 0.1653, 0.5042], ["O", "1b", 0, 0.5, 0.8452], ["O", "2h", 0.5, 0.3075, 0.2291], ["N", "1c", 0.5, 0, 0.2529], ["N", "2g", 0, 0.1696, 0.7497]], "relaxed_in": "r²SCAN", "starting_structure": "a calculated one from the Alexandria database", "slab": {"atoms": 110, "thickness_A": 19.8, "surface_cell": {"a": 6.12, "b": 10.26, "gamma": 90.0}}}, "ground_state": {"method": "r²SCAN", "program": "dft", "energy_above_hull_meV_per_atom": 117, "magnetic_order": "none"}, "notes_on_the_results": {"notes": ["As cut, the slab has an electric field inside, from a polar cut or from charge that passes between its sides, and it wasn't relaxed. Another termination of this face needn't have one. Such a field tilts a slab's levels, and makes its energy depend on its thickness. So its figures are unreliable, and none is given as a value."], "on_the_method": {"known_error": "None applies, since it gives no value."}}, "run_times": {"this_property": ["The learned potential PET-OMat, first guess at the structure, which DFT may not use (11 atoms): 10 s on 4 vCPUs (Intel Xeon).", "The learned potential PET-OMat, screening and relaxations of candidate slabs, 5 runs (at most 128 atoms): from 49 s (1 face) to 13 min (13 faces) on 16 vCPUs, summing to 21 min.", "r²SCAN single point, 20 runs: from 14 s (33 atoms, 35 k-points, cell with vacuum) to 6.3 min (110 atoms, 54 k-points, cell with vacuum) on 16 vCPUs, summing to 31 min.", "r²SCAN single point, 9 runs: from 8 s (11 atoms, 120 k-points) to 39 s (22 atoms, 96 k-points) on 4 vCPUs (Intel Xeon), summing to 2.9 min.", "r²SCAN single point, 2 runs: 31 s (11 atoms, 1,716 k-points) and 73 s (22 atoms, 945 k-points) on 4 vCPUs (AMD EPYC).", "r²SCAN relaxation in a fixed cell, 2 runs (24 k-points, cell with vacuum): 12 s (22 atoms, 5 steps) and 13 s (33 atoms, 3 steps) on 16 vCPUs (Intel Xeon).", "r²SCAN single point with band energies (33 atoms, 35 k-points, bands at 44 k-points, cell with vacuum): 12 s on 16 vCPUs (AMD EPYC).", "r²SCAN single point with band energies, 2 runs (11 atoms, bands at 1 k-point): 6 s (36 k-points) and 7 s (64 k-points) on 4 vCPUs (Intel Xeon).", "HSE06 single point, 2 runs: 10 s (11 atoms, 36 k-points) and 26 s (22 atoms, 12 k-points, cell with vacuum) on 16 vCPUs (Intel Xeon).", "Together these used 15 vCPU-hours.", "These runs were for 8 cuts of its faces together."]}}